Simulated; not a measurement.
{"formula": "YNbAsO", "space_group": "P4/nmm", "property": "electric field gradients and quadrupole couplings", "method": {"name": "r²SCAN", "program": "dft", "known_error": "In our tests on 74 crystals, none a known magnet or with a U, 83 quadrupole couplings lay typically 10% from the measured ones, but small ones can be far off, and in four salts with nearly degenerate d orbitals Fe's Mössbauer splittings were mostly 1.6 to 3 times too large."}, "notes": ["The gradients are for atoms at rest. Vzz is the tensor's principal value of largest size. A coupling is the size of eQVzz/h, for the isotope's tabulated quadrupole moment Q (Stone, IAEA, INDC(NDS)-0833, 2021).", "The gradients are those of the magnetic state, whose order, uneven filling of the orbitals or slight distortion can give a site a gradient or an asymmetry that the structure's symmetry forbids. Where it makes a site's atoms differ, the largest is given. An NQR line leaves out the hyperfine field of that order, which would split it."], "caution": "Some of these results are doubtful; see the notes after them.", "values": {"sites": {"Y": {"Vzz_1e21_V_per_m2": 6.06, "asymmetry": 0.0}, "Nb": {"Vzz_1e21_V_per_m2": 4.5, "asymmetry": 0.0, "isotope": "93Nb", "quadrupole_coupling_size_MHz": 34.8, "highest_NQR_line_MHz": 5.8}, "As": {"Vzz_1e21_V_per_m2": -2.68, "asymmetry": 0.0, "Vzz_axis": "along c", "isotope": "75As", "quadrupole_coupling_size_MHz": 20.1, "highest_NQR_line_MHz": 10.1}, "O": {"Vzz_1e21_V_per_m2": 1.07, "asymmetry": 0.0, "isotope": "17O", "quadrupole_coupling_size_MHz": 0.665, "highest_NQR_line_MHz": 0.2}}}, "structure": {"origin_choice": 2, "cell": {"a": 3.951, "c": 9.05}, "sites": [["Y", "2c", 0.25, 0.25, 0.3806], ["Nb", "2a", 0.75, 0.25, 0], ["As", "2c", 0.25, 0.25, 0.8025], ["O", "2b", 0.75, 0.25, 0.5]], "relaxed_in": "r²SCAN", "starting_structure": "a calculated one from the Open Quantum Materials Database"}, "ground_state": {"method": "r²SCAN", "program": "dft", "energy_above_hull_meV_per_atom": 93, "magnetic_order": "antiferromagnetic", "kind_of_order_is_decided_in_this_method": false}, "notes_on_the_results": {"notes": ["At As, a coarser mesh of k-points changes the gradient by 8%.", "By Löwdin's projections, As's p orbital along the axis of Vzz holds 1.27 electrons, and the two across it 1.28 each on average. These counts move charge from anions to cations, so they compare only between sites with like neighbours, and to about 0.03 electron. In our tests an imbalance of under 0.2 electron followed the gradient poorly.", "At Y, Nb and O, a coarser mesh of k-points may change the gradient by up to a quarter, or by 0.04 × 10²¹ V/m² where it is small.", "The remaining notes are on the crystal's structure and ground state.", "The magnetic order is undecided, since the lowest states are too close to rank with confidence. Only some starts reach its moments, and DFT often gives such a metal moments that the real one lacks, so this one's may not be real."]}, "run_times": {"this_property": ["r²SCAN single point with electric field gradients, 2 runs (16 atoms, spin-polarised): 34 s (324 k-points) and 43 s (676 k-points) on 16 vCPUs (AMD EPYC).", "r²SCAN single point (16 atoms, 324 k-points, spin-polarised): 34 s on 16 vCPUs (AMD EPYC).", "Together these used 30 vCPU-minutes."]}}